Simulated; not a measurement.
{"formula": "CuH", "space_group": "P6_3mc", "property": "relaxed structure and ground state", "method": {"name": "PBE+D3", "program": "dft", "in_general": "The crystal is relaxed with density functional theory in a plane-wave PAW code, using PBE+D3, with spin. That is PBE, a GGA functional, with the D3(BJ) correction for dispersion forces. DFT starts from a learned potential's guess (PET-MAD or PET-OMat) where that lies near the starting structure, and from the starting structure too where the guess goes far. A few collinear magnetic orders are tried wherever a moment survives, and the relaxation keeps the starting symmetry unless such an order lowers it. All this is at 0 K, for perfectly ordered crystals, without zero-point energy, spin–orbit coupling or a Hubbard U."}, "structure": {"cell": {"a": 2.809, "c": 4.494}, "sites": [["Cu", "2b", "1/3", "2/3", 0], ["H", "2b", "1/3", "2/3", 0.3808]], "relaxed_in": "PBE+D3", "starting_structure": "a measured one from the Crystallography Open Database", "before_relaxation": {"space_group": "P6_3mc", "cell": {"a": 2.893, "c": 4.614}, "sites": [["Cu", "2b", "1/3", "2/3", 0], ["H", "2b", "1/3", "2/3", 0.385]]}}, "values": {"volume_Å3_per_atom": 7.68, "density_g_per_cm3": 6.98, "formation_energy_eV_per_atom": 0.128, "band_gap_eV": 0.6, "least_direct_gap_eV": 1.43, "magnetic_order": "none"}, "measured": ["Measured at an unlisted temperature: a = 2.893 Å and c = 4.614 Å (Wyckoff, Crystal Structures, volume 1, 1963; COD 9008866). The relaxed volume is 8.2% smaller. In the measured cell, the relaxed fractional coordinates put every atom within 0.01 Å of its measured place."], "notes_on_the_results": {"notes": ["Relaxed CuH: space group P6_3mc, 4 atoms in the primitive cell, 7.68 Å³ per atom, 6.98 g/cm³", "Neighbours: Cu has 4 H at 1.71 Å and 12 Cu (6 at 2.77 and 6 at 2.81 Å) [CuH₄ tetrahedron]. H has 4 Cu at 1.71 Å.", "Formation energy: 0.128 eV per atom, from fcc Cu (space group Fm-3m) and H₂ molecules.", "Magnetism: no moments survive from a start with parallel spins.", "Band gap (PBE+D3): 0.60 eV, indirect, from a point near k = (0.24, 0.24, 0) to Γ. The least direct gap is 1.43 eV, at a point near k = (0.32, 0.32, 0). Here k is in the reciprocal axes of the conventional cell."]}, "run_times": {"this_calculation": ["PBE+D3 single point, 3 runs (4 atoms): from 2 s (1,521 k-points) to 3 s (1,960 k-points) on 4 vCPUs (AMD EPYC), summing to 8 s.", "PBE+D3 relaxation (4 atoms, 726 k-points, 7 steps): 4 s on 4 vCPUs (AMD EPYC).", "PBE+D3 single point with band energies, 4 runs (4 atoms, 847 k-points): from 2 s (bands at 33 k-points) to 4 s (bands at 301 k-points) on 4 vCPUs (AMD EPYC), summing to 11 s.", "s-dftd3, D3 dispersion energies at several volumes (4 atoms): 1 s on 4 vCPUs (AMD EPYC).", "Together these used 96 vCPU-seconds."]}}